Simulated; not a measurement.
{"formula": "Sc3Ru2Ag", "space_group": "P4/mmm", "property": "orbital make-up of the electronic states", "method": {"name": "r²SCAN, with Löwdin's projections of the states", "program": "our DFT code", "known_error": "In our tests on 61 crystals, our DFT code and VASP agreed within 0.05 eV on a centre and 1 point on a share nine times in ten, but another choice of orbitals often changes a share by 10 to 60% of itself, and typically moves a centre by 0.1 eV, or by 0.3 for an early metal's d and 0.7 for a metal's p."}, "notes": ["Our DFT code projects the states on free atoms' orbitals, made orthogonal by Löwdin's method, and our own script averages over energy, so counts and shares are approximate.", "A shell's centre is the mean energy of the middle 80% of its filled states, over all its element's atoms, and its marks are the means around their 10% and 90% points. Its count includes its share of the bonds, so a formally empty shell has one too.", "Energies are from the Fermi level, and states are counted down to −12 eV, or −17 for Sc 3d. A shell may have gaps between its marks, so its centre is a mean and needn't be a level. Weight in a distant band can pull a mark far out, and the centre too.", "Densities of states are of both spins, and are converged to about 5%, except beside narrow peaks and in dips. Those at the Fermi level are averaged over about 0.1 eV, so beside a steep edge they take in its tail.", "The rest of the states lies in shells that aren't named, such as most elements' outer s, or in no orbital, as between the atoms. Most metals' empty p shells aren't projected on, so their neighbours' counts and shares take in part of that weight.", "The d shell of Sc is wide enough to take in part of the neighbours' states, so its weight in the filled states and at the Fermi level can be too high."], "values": {"filled_shells": {"Sc 3d": {"electrons_per_atom": 1.8, "centre_eV": -1.97, "lower_mark_eV": -3.9, "upper_mark_eV": -0.5}, "Ru 4d": {"electrons_per_atom": 7.6, "centre_eV": -2.02, "lower_mark_eV": -3.2, "upper_mark_eV": -1.0}, "Ag 4d": {"electrons_per_atom": 9.8, "centre_eV": -5.4, "lower_mark_eV": -5.8, "upper_mark_eV": -4.7}}, "states_at_the_fermi_level_per_eV_per_atom": 0.46, "mean_states_per_eV_per_atom_in_ranges_from_the_fermi_level": {"−1.5 to 0 eV": 0.86, "−0.3 to 0 eV": 0.4, "0 to 0.3 eV": 0.49, "0 to 1.5 eV": 0.52}, "shares_at_the_fermi_level_percent": {"Sc 3d": 49, "Ru 4d": 18, "Ag 4d": 2, "the rest": 31}, "states_at_the_fermi_level_per_eV_per_atom_of_its_element": {"Sc 3d": 0.46, "Ru 4d": 0.25, "Ag 4d": 0.06}}, "structure": {"cell": {"a": 3.245, "c": 9.973}, "sites": [["Sc", "1a", 0, 0, 0], ["Sc", "2g", 0, 0, 0.3086], ["Ru", "2h", 0.5, 0.5, 0.1634], ["Ag", "1d", 0.5, 0.5, 0.5]], "relaxed_in": "r²SCAN", "starting_structure": "a calculated one, made by putting other elements into a structure from the Materials Project or the Crystallography Open Database and relaxing it with the learned potential PET-OMat"}, "ground_state": {"method": "r²SCAN", "program": "our DFT code", "energy_above_hull_meV_per_atom": 0, "magnetic_order": "none"}, "notes_on_the_results": {"notes": ["Within 1.5 eV of the Fermi level the density of states, per eV and atom and averaged over about 0.1 eV, is highest (1.53) at the lower end of that range. Within 1.5 eV of the Fermi level it is lowest (0.38) at −0.10 eV."]}, "run_times": {"this_property": ["Our DFT code, r²SCAN single point with density of states (6 atoms, 484 k-points, 2,800-point k-mesh for the density of states): 29 s on 4 vCPUs (AMD EPYC)."]}}